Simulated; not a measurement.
{"formula": "Cu0.75Ag0.25GaTe2", "space_group": "I-42d", "property": "random alloy", "of": {"alloy": "Cu1-xAgxGaTe2", "x": 0.25}, "method": {"name": "r²SCAN+rVV10 on a special quasirandom cell of 80 atoms, at 0 K and without the entropy of mixing; the gap is HSE06's without spin–orbit coupling, self-consistent on one k-point, plus what a dense mesh adds in the end members, and with degenerate band edges averaged", "program": "The DFT code, and icet 4.0 for the arrangement", "known_error": "In our tests on 14 alloys of tetrahedral semiconductors, the gap (with spin–orbit coupling, where that was calculated) was on average 0.2 eV narrower than the measured one (mostly at low temperature); outside the nitrides the bowing was on average 0.1 eV off, and usually too small; and six alloys' interaction parameters lay on average 0.03 eV from those fitted to phase diagrams, usually above."}, "notes": ["The gap with spin–orbit coupling is HSE06's, less the 0.18 eV that the coupling takes from the end members' gaps in r²SCAN+rVV10, in proportion.", "The distances are means over each shared site's 4 nearest atoms.", "The formation energy is relative to fcc Cu, fcc Ag, α-Ga and trigonal Te.", "Coordinates of k are in the reciprocal axes of the conventional cell."], "structure": {"cell": {"a": 6.07, "c": 12.022}, "sites": [[{"Cu": 0.75, "Ag": 0.25}, "4a", 0, 0, 0], ["Ga", "4b", 0, 0, 0.5], ["Te", "8d", 0.2457, 0.25, 0.125]], "relaxed_in": "r²SCAN+rVV10", "starting_structure": "one between the relaxed CuGaTe2 and AgGaTe2, both begun in the structure of CuGaTe2, which is a calculated one from the Materials Project"}, "values": {"band_gap_eV": 1.32, "band_gap_with_spin_orbit_eV": 1.14, "gap_type": "direct", "valence_top_at": "Γ", "conduction_bottom_at": "Γ", "gaps_to_the_conduction_edge_at_other_points_eV": {"zone-boundary point k = (0.5, 0.5, 0)": 1.57}, "bowing_at_this_x_eV": 0.21, "end_members_gaps_in_this_structure_eV": {"CuGaTe2": 1.39, "AgGaTe2": 1.25}, "mixing_energy_meV_per_atom": 4.7, "interaction_parameter_eV_per_shared_site": 0.1, "formation_energy_eV_per_atom": -0.311, "density_g_per_cm3": 5.99, "volume_Å3_per_atom": 27.68, "volume_above_vegards_law_percent": 0.0, "mean_nearest_neighbour_distances_Å": {"Cu–Te": 2.56, "Ag–Te": 2.73}}, "ground_state": {"method": "r²SCAN+rVV10", "program": "dft", "energy_above_hull_meV_per_atom": 5}, "notes_on_the_results": {"notes": ["The structure is the supercell's average, in CuGaTe2's symmetry, and the atoms lie up to 0.19 Å from its sites. A learned potential took the relaxation's first steps, and DFT finished it."]}, "run_times": {"this_property": ["r²SCAN+rVV10 single point, 4 runs (8 atoms): from 6 s (75 k-points) to 12 s (75 k-points, spin-polarised) on 4 vCPUs (AMD EPYC), summing to 37 s.", "r²SCAN+rVV10 relaxation (8 atoms, 5×5×5 k-mesh, 5 steps): 11 s on 4 vCPUs (AMD EPYC).", "r²SCAN+rVV10 single point with band energies, 2 runs (8 atoms, 147 k-points): 7 s (bands at 3 k-points) and 17 s (bands at 70 k-points) on 4 vCPUs (AMD EPYC).", "r²SCAN+rVV10+SOC single point with band energies, 2 runs (8 atoms, 75 k-points): 14 s (bands at 8 k-points) and 35 s (with a search for the band edges over many further k-points) on 16 vCPUs (Intel Xeon).", "The learned potential PET-MAD, first guess at the structure, which DFT may not use (8 atoms): 17 s on 4 vCPUs (AMD EPYC).", "r²SCAN+rVV10 single point, 7 runs (8 atoms): from 11 s (36 k-points, spin-polarised) to 20 s (80 k-points) on 4 vCPUs (AMD EPYC), summing to 1.7 min.", "r²SCAN+rVV10 relaxation, 2 runs (8 atoms): 12 s (36 k-points, 4 steps) and 15 s (75 k-points, 5 steps) on 4 vCPUs (AMD EPYC).", "r²SCAN+rVV10 relaxation (80 atoms, 2×2×2 k-mesh, 5 steps): 2.3 min on 16 vCPUs (AMD EPYC).", "r²SCAN+rVV10 single point with band energies, 4 runs (8 atoms): from 8 s (10 k-points, bands at 3 k-points) to 22 s (5×5×5 k-mesh, bands at 61 k-points) on 4 vCPUs (AMD EPYC), summing to 48 s.", "r²SCAN+rVV10 single point with band energies (80 atoms, 1 k-point, bands at 2 k-points): 30 s on 16 vCPUs (AMD EPYC).", "The learned potential PET-MAD, relaxations of the shaken end members, with the choice of their supercell (80 atoms): 2.0 min on 4 vCPUs (AMD EPYC).", "HSE06 single point with band energies, 4 runs (8 atoms, bands at 3 k-points): from 20 s (10 k-points) to 26 s (75 k-points) on 16 vCPUs (AMD EPYC), summing to 90 s.", "icet and the learned potential PET-MAD, search for a special quasirandom structure, and its relaxation to start DFT from (80 atoms): 1.7 min on 4 vCPUs (AMD EPYC).", "r²SCAN+rVV10+SOC single point with band energies, 2 runs (8 atoms, 10 k-points, bands at 3 k-points): 20 to 21 s each on 4 vCPUs (AMD EPYC).", "HSE06 single point with unfolded bands (80 atoms, 1 k-point, bands at 2 k-points): 30 min on 32 vCPUs (AMD EPYC).", "Together these used 18 vCPU-hours.", "Of these, the runs added for a random alloy's supercell (methods run: r²SCAN+rVV10, a learned potential, HSE06, r²SCAN+rVV10+SOC) used 18 vCPU-hours.", "A calculation may also rest on runs that weren't added for it.", "Its runs, timed or not, include those on its pure end members."]}}